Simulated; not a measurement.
{"formula": "La5Au2", "space_group": "C2/c", "property": "surface energy and work function", "of": {"face": "(0 0 1)", "termination": "La, with Au at 0.15 Å beneath it as cut"}, "method": {"name": "r²SCAN on a slab", "program": "dft", "known_error": "In our r²SCAN tests, work functions were 0.2 eV too low on average and up to 0.7 (37 faces of 16 crystals), and five elements' mean surface energies within 21% of measurement; compounds' are untested."}, "notes": ["The surface stress is rough: in our test on one face of a metal, it went from 0.8 to 1.9 N/m with the mesh and the thickness.", "The cut breaks 17.4 La–La (3.68 to 4.00 Å) and 9.5 La–Au (3.06 to 3.09 Å) bonds per nm², for the two new faces together.", "The slab is bare and stoichiometric. A learned potential (PET-OMat) chose its cut and starting positions, from which r²SCAN relaxed it. A reconstruction may have been missed, and no other thickness was tried.", "The values leave out spin–orbit coupling."], "structure": {"cell": {"a": 17.91, "b": 7.053, "c": 7.352, "beta": 95.74}, "sites": [["La", "4e", 0, 0.0633, 0.25], ["La", "8f", 0.0909, 0.3883, 0.9485], ["La", "8f", 0.2227, 0.0617, 0.3075], ["Au", "8f", 0.112, 0.1985, 0.5716]], "relaxed_in": "r²SCAN", "starting_structure": "a calculated one from the Alexandria database", "slab": {"atoms": 28, "thickness_A": 14.6, "surface_cell": {"a": 7.05, "b": 9.62, "gamma": 68.5}}}, "values": {"surface_energy_J_per_m2": 0.84, "work_function_eV": 2.95, "tensile_surface_stress_averaged_over_directions_N_per_m": 1.0, "outer_atoms_move_out_from_slab_middle_A": {"La": -0.35}}, "ground_state": {"method": "r²SCAN", "program": "dft", "energy_above_hull_meV_per_atom": 24, "magnetic_order": "none"}, "run_times": {"this_property": ["The learned potential PET-OMat, first guess at the structure, which DFT may not use (14 atoms): 12 s on 4 vCPUs (AMD EPYC).", "The learned potential PET-OMat, screening and relaxations of candidate slabs, 3 runs (at most 112 atoms): from 60 s (1 face) to 6.7 min (15 faces) on 16 vCPUs (AMD EPYC), summing to 9.0 min.", "r²SCAN relaxation in a fixed cell, 2 runs (cell with vacuum): 65 s (28 atoms, 30 k-points, 5 steps) and 5.7 min (56 atoms, 15 k-points, 12 steps) on 16 vCPUs (AMD EPYC).", "r²SCAN single point, 4 runs: from 75 s (28 atoms, 64 k-points, cell with vacuum) to 6.2 min (28 atoms, 256 k-points) on 16 vCPUs, summing to 15 min.", "r²SCAN single point (14 atoms, 8×8×8 k-mesh): 4 s on one H100 GPU.", "r²SCAN relaxation in a fixed cell, 2 runs (28 atoms, cell with vacuum): 2.2 min (20 k-points, 5 steps) and 2.4 min (24 k-points, 6 steps) on 16 vCPUs (Intel Xeon).", "r²SCAN single point, 3 runs: from 86 s to 4.6 min (both of those: 28 atoms, 48 k-points, cell with vacuum) on 16 vCPUs (Intel Xeon), summing to 7.8 min.", "Together these used 12 vCPU-hours and 4 s of an H100.", "These runs were for 4 cuts of its faces together."]}}